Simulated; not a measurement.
{"formula": "Ca3GeBr8", "space_group": "R-3m", "property": "band gap", "method": {"name": "HSE06, without phonons or spin–orbit coupling, but for the values that name the coupling", "program": "dft"}, "notes": ["Coordinates of k are in the reciprocal axes of the conventional cell."], "structure": {"cell": {"a": 8.355, "c": 18.749}, "sites": [["Ca", "9d", 0.5, 0, 0.5], ["Ge", "3b", 0, 0, 0.5], ["Br", "6c", 0, 0, 0.2502], ["Br", "18h", 0.163, 0.837, 0.5831]], "relaxed_in": "r²SCAN+rVV10", "starting_structure": "a calculated one from the Alexandria database"}, "values": {"band_gap_eV": 4.06, "gap_type": "indirect", "valence_top_at": "zone-boundary point k = (0, 0.5, 1)", "conduction_bottom_at": "zone-boundary point k = (0, 0, 1.5)", "least_direct_gap_eV": 4.36, "least_direct_gap_at": "zone-boundary point k = (0.5, 0, 0.5)", "band_gap_with_spin_orbit_eV": 4.03}, "ground_state": {"method": "r²SCAN+rVV10", "program": "dft", "energy_above_hull_meV_per_atom": 5, "band_gap_eV": 3.48, "magnetic_order": "none"}, "notes_on_the_results": {"notes": ["The gap with spin–orbit coupling is HSE06's, less the 0.03 eV that the coupling takes from the gap in r²SCAN on this structure.", "The remaining notes are on the crystal's structure and ground state.", "The crystal's relaxation began in space group C2/m with 12 atoms in the primitive cell, and ended within 0.03 Å of the higher symmetry of space group R-3m."], "on_the_method": {"known_error": "In our tests on ten ionic halides to which it gave 4 to 6 eV, HSE06 was 1.1 to 2.6 eV narrower than the measured band gap."}}, "run_times": {"this_property": ["HSE06 single point with band energies (12 atoms, 16 k-points, bands at 4 k-points): 24 s on 16 vCPUs (Intel Xeon).", "r²SCAN single point, 2 runs (12 atoms): 6 s (24 k-points) and 13 s (105 k-points) on 4 vCPUs (AMD EPYC).", "r²SCAN single point with band energies, 2 runs (12 atoms, 24 k-points): 6 s (bands at 79 k-points) and 7 s (bands at 77 k-points) on 16 vCPUs (AMD EPYC).", "r²SCAN single point with band energies, 2 runs (12 atoms, 24 k-points): 11 s (bands at 17 k-points) and 18 s (bands at 34 k-points) on 4 vCPUs.", "r²SCAN+SOC single point with band energies (12 atoms, 24 k-points, with a search for the band edges over many further k-points): 13 s on 16 vCPUs (AMD EPYC).", "Together these used 17 vCPU-minutes.", "Of these, the runs added for a study of the band edges with spin–orbit coupling (methods run: r²SCAN, r²SCAN+SOC) used 10 vCPU-minutes.", "A calculation may also rest on runs that weren't added for it."]}}